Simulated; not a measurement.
{"formula": "PbSe", "space_group": "Fm-3m", "property": "effective masses", "method": {"name": "HSE06 with spin–orbit coupling and without phonons, as the bare bands' conductivity masses, averaged over each edge's carriers at 300 K", "program": "dft"}, "notes": ["The remaining notes are on the crystal's structure and ground state.", "Without spin–orbit coupling, the gap in r²SCAN+rVV10 of a compound of Pb, Bi or Po can be far wider than the real one, as it is in PbTe and Bi₂Te₃.", "With spin–orbit coupling a gap in r²SCAN+rVV10 is usually too narrow, so it needn't be nearer the real one than the gap without."], "caution": "Some of these results are doubtful; see the notes after them.", "structure": {"cell": {"a": 6.139}, "sites": [["Pb", "4a", 0, 0, 0], ["Se", "4b", 0.5, 0.5, 0.5]], "relaxed_in": "r²SCAN+rVV10", "starting_structure": "a calculated one from the Materials Project"}, "values": {"electron_mass_mₑ": 0.07, "electron_density_of_states_mass_mₑ": 0.14, "effective_density_of_conduction_states_at_300_K_per_cm3": 1.3e+18, "hole_mass_mₑ": 0.074, "hole_density_of_states_mass_mₑ": 0.15, "effective_density_of_valence_states_at_300_K_per_cm3": 1.4e+18}, "measured": ["The measured electron mass is 0.04 ± 0.008 mₑ, the transverse mass, at 4 K (quoted by Egerton, thesis, 1968).", "The measured hole mass is 0.034 ± 0.007 mₑ, the transverse mass, at 4 K (quoted by Egerton, thesis, 1968).", "Measured: electron mass 0.3 m_e (density-of-states).", "Measured: electron mass 0.3 m_e (NaCl type, 300 K, density-of-states).", "Measured: electron mass 0.07 m_e (300 K).", "Measured: hole mass 0.34 m_e (300 K).", "Measured: hole mass 0.34 m_e (weighted average)."], "ground_state": {"method": "r²SCAN+rVV10", "program": "dft", "energy_above_hull_meV_per_atom": 0, "magnetic_order": "none"}, "notes_on_the_results": {"notes": ["Electrons at 300 K, from the DFT code's levels in HSE06, with spin–orbit coupling. The sums are on a k-mesh of 562,432 points, which is filled where there are carriers. HSE06's levels were found at 64 distinct points, and give a gap of 0.13 eV. The electrons lie in four valleys at L.", "Over all their valleys, the conductivity mass is 0.070 mₑ in all directions. The density-of-states mass is 0.14 mₑ, and so the complexity factor is 2.8, which is that mass over the conductivity mass's harmonic mean in all three directions, both unrounded, to the power 3/2. Among the calculated states within 0.1 eV of the edge, the next band lies at least 1.58 eV higher at the same wavevector.", "The least direct gap is only 0.13 eV. Light masses often go nearly as that gap, and then share HSE06's error in it. Their mean at 300 K can be well above the mass at the edge itself.", "Holes at 300 K, from the DFT code's levels in HSE06, with spin–orbit coupling. The sums are on a k-mesh of 442,368 points, which is filled where there are carriers. HSE06's levels were found at 67 distinct points, and give a gap of 0.13 eV. The holes lie in four valleys at L.", "Over all their valleys, the conductivity mass is 0.074 mₑ in all directions. The density-of-states mass is 0.15 mₑ, and so the complexity factor is 2.8, which is that mass over the conductivity mass's harmonic mean in all three directions, both unrounded, to the power 3/2. Among the calculated states within 0.1 eV of the edge, the next band lies at least 1.59 eV lower at the same wavevector.", "The remaining notes are on the crystal's structure and ground state.", "The crystal's relaxation began in space group Pnma with 8 atoms in the primitive cell, and ended within 0.03 Å of the higher symmetry of space group Fm-3m.", "An estimate puts this formula's other structure higher. It rests on a stored DFT result in the DFT code's r²SCAN+rVV10."], "on_the_method": {"known_error": "We have no test on so narrow a gap, and in our tests on 15 crystals without moments and with gaps over 1 eV, HSE06's electron masses were typically 10% from the measured ones, while holes' are less sure."}}, "run_times": {"this_property": ["HSE06 single point (2 atoms, 6×6×6 k-mesh): 4 s on 16 vCPUs (AMD EPYC).", "r²SCAN single point with band energies, 2 runs (2 atoms, 5×5×5 k-mesh, bands at 36 k-points): 1 s each on 4 vCPUs (AMD EPYC).", "r²SCAN+SOC single point with band energies, 2 runs (2 atoms, 5×5×5 k-mesh, bands at 36 k-points): 4 to 5 s each on 4 vCPUs (AMD EPYC).", "HSE06+SOC single point with band energies, 24 runs (2 atoms, 5×5×5 k-mesh): from 14 s (bands at 2 k-points) to 91 s (bands at 8 k-points) on 16 vCPUs, summing to 16 min.", "Together these used 4.4 vCPU-hours."]}}